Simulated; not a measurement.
{"formula": "Cr3N2", "space_group": "C2/m", "property": "orbital make-up of the electronic states", "method": {"name": "r²SCAN, with Löwdin's projections of the states", "program": "our DFT code", "known_error": "In our tests on 61 crystals, our DFT code and VASP agreed within 0.05 eV on a centre and 1 point on a share nine times in ten, but another choice of orbitals often changes a share by 10 to 60% of itself, and typically moves a centre by 0.1 eV, or by 0.3 for an early metal's d and 0.7 for a metal's p."}, "notes": ["Our DFT code projects the states on free atoms' orbitals, made orthogonal by Löwdin's method, and our own script averages over energy, so counts and shares are approximate.", "A shell's centre is the mean energy of the middle 80% of its filled states, over all its element's atoms, and its marks are the means around their 10% and 90% points. Its count includes its share of the bonds, so a formally empty shell has one too.", "What a shell has below the lowest energy that is counted, as in the 2s bands of N, O and F, is left out, so its count can be short.", "Energies are from the Fermi level, and states are counted down to −12 eV. A shell may have gaps between its marks, so its centre is a mean and needn't be a level. Weight in a distant band can pull a mark far out, and the centre too.", "Densities of states are of both spins, and are converged to about 5%, except beside narrow peaks and in dips. Those at the Fermi level are averaged over about 0.1 eV, so beside a steep edge they take in its tail.", "The rest of the states lies in shells that aren't named, such as most elements' outer s, or in no orbital, as between the atoms. Most metals' empty p shells aren't projected on, so their neighbours' counts and shares take in part of that weight.", "The remaining notes are on the crystal's structure and ground state.", "r²SCAN can give a metal moments that are too large, or that the real one lacks, and can choose the wrong order.", "r²SCAN puts the magnetic metals Cr, Fe and Co too low in energy beside many of their compounds, so this crystal's energy above the hull may be too high."], "structure": {"cell": {"a": 13.647, "b": 2.843, "c": 7.723, "beta": 104.27}, "sites": [["Cr", "2a", 0, 0, 0], ["Cr", "4i", 0.0444, 0, 0.6663], ["Cr", "4i", 0.3046, 0, 0.3922], ["Cr", "4i", 0.3295, 0, 0.065], ["Cr", "4i", 0.367, 0, 0.7256], ["N", "4i", 0.1104, 0, 0.4662], ["N", "4i", 0.1991, 0, 0.1481], ["N", "4i", 0.4793, 0, 0.1705]], "relaxed_in": "r²SCAN", "starting_structure": "a calculated one from the Alexandria database"}, "values": {"filled_shells": {"Cr 3d": {"electrons_per_atom": 4.7, "centre_eV": -2.75, "lower_mark_eV": -6.4, "upper_mark_eV": -0.8}, "N 2p": {"electrons_per_atom": 4.2, "centre_eV": -5.78, "lower_mark_eV": -7.5, "upper_mark_eV": -2.7}}, "states_at_the_fermi_level_per_eV_per_atom": 0.4, "mean_states_per_eV_per_atom_in_ranges_from_the_fermi_level": {"−1.5 to 0 eV": 0.62, "−0.3 to 0 eV": 0.3, "0 to 0.3 eV": 0.56, "0 to 1.5 eV": 0.6}, "shares_at_the_fermi_level_percent": {"Cr 3d": 87, "N 2p": 7, "the rest": 5}, "states_at_the_fermi_level_per_eV_per_atom_of_its_element": {"Cr 3d": 0.58, "N 2p": 0.074}}, "ground_state": {"method": "r²SCAN", "program": "our DFT code", "energy_above_hull_meV_per_atom": 265, "magnetic_order": "antiferromagnetic"}, "notes_on_the_results": {"notes": ["Within 1.5 eV of the Fermi level the density of states, per eV and atom and averaged over about 0.1 eV, is highest (1.03) at −1.40 eV. Within 1.5 eV of the Fermi level it is lowest (0.27) at −0.25 eV.", "The remaining notes are on the crystal's structure and ground state.", "Another structure of this formula, one from the Materials Project in space group I4/mmm, lies 182 meV per atom below the crystal."]}, "run_times": {"this_property": ["Our DFT code, r²SCAN single point with density of states (30 atoms, 13×13×13 k-mesh, 24×24×24 k-mesh for the density of states, spin-polarised): 16 min on 32 vCPUs (AMD EPYC)."]}}